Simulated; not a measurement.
{"formula": "LaAuS2", "space_group": "Pc", "property": "effective masses", "method": {"name": "r²SCAN+rVV10 without spin–orbit coupling or phonons, as the bare bands' conductivity masses, averaged over each edge's carriers at 300 K", "program": "The DFT code and BoltzTraP2 26.3.1", "known_error": "In our tests against HSE06 with spin–orbit coupling, r²SCAN's mean masses were 8% off for the electrons of 12 semiconductors and 13% off for the holes of nine, which were mostly too light."}, "notes": ["A carrier's mass is the harmonic mean over directions.", "The distance to the next band is the least at one k-point, among the states within 0.1 eV of the edge.", "Spin–orbit coupling on its heavy atoms can change the masses markedly.", "Coordinates of k are in the reciprocal axes of the conventional cell.", "The remaining notes are on the crystal's structure and ground state.", "The gap in r²SCAN+rVV10 is typically 20 to 30% too narrow, by our tests.", "With spin–orbit coupling a gap in r²SCAN+rVV10 is usually too narrow, so it needn't be nearer the real one than the gap without."], "caution": "The crystal's structure or ground state is in some doubt; see the notes after the results.", "structure": {"cell": {"a": 4.464, "b": 9.034, "c": 7.159, "beta": 129.67}, "sites": [["La", "2a", 0, 0.1423, 0], ["Au", "2a", 0.4356, 0.5, 0.1821], ["S", "2a", 0.4194, 0.3422, 0.9258], ["S", "2a", 0.4989, 0.0644, 0.4993]], "relaxed_in": "r²SCAN+rVV10", "starting_structure": "a calculated one from the Alexandria database"}, "values": {"electron_mass_mₑ": 0.58, "electron_masses_by_direction_mₑ": {"along [10−1]": 0.44, "along b": 0.54, "at 20° from the normal to the bc plane": 0.92}, "electron_density_of_states_mass_mₑ": 0.58, "effective_density_of_conduction_states_at_300_K_per_cm3": 1.1e+19, "conduction_bottom_at": "Γ", "distance_to_the_next_conduction_band_eV": 0.69, "hole_mass_mₑ": 1.1, "hole_masses_by_direction_mₑ": {"at 11° from [10−1]": 0.69, "along b": 1.3, "at 21° from the normal to the ab plane": 1.9}, "hole_density_of_states_mass_mₑ": 1.1, "effective_density_of_valence_states_at_300_K_per_cm3": 2.9e+19, "valence_top_at": "zone-boundary point k = (0.5, 0.5, −1)", "distance_to_the_next_valence_band_eV": 0.49}, "ground_state": {"method": "r²SCAN+rVV10", "program": "dft", "energy_above_hull_meV_per_atom": 118, "magnetic_order": "none"}, "notes_on_the_results": {"notes": ["The remaining notes are on the crystal's structure and ground state.", "Another structure of this formula, one from Alexandria in space group Pnnm, lies 60 meV per atom below the crystal."]}, "run_times": {"this_property": ["r²SCAN+rVV10 single point with band energies, 5 runs (8 atoms, 40 k-points): from 14 s (bands at 84 k-points) to 26 s (bands at 320 k-points) on 16 vCPUs (Intel Xeon), summing to 97 s.", "r²SCAN+rVV10 single point with band energies (8 atoms, 40 k-points, bands at 35 k-points): 25 s on 4 vCPUs (Intel Xeon).", "BoltzTraP2, band interpolation and Boltzmann transport (8 atoms, 3 bands, 632 irreducible k-points): 26 s on 4 vCPUs (AMD EPYC).", "Together these used 29 vCPU-minutes."]}}